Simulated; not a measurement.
{"series": "Ru(EtCp)* (EtCp is ethylcyclopentadienyl, C7H9), on the clean faces of conductors", "what_changes": "the face", "about": "These values are gathered from the members' own records, and the series may have further members that aren't given here. A pair of members is compared in the methods that have both. The methods disagree on it if two put it in opposite orders, each by more than any stated margin, and it's otherwise too close to tell if one is within that margin. Signs are counted likewise. A percentage is null where the mean size is within the margin. Agreement between methods doesn't show that they're right.", "quantities": [{"quantity": "the energy of Ru(solid) + 7 CH4(g) → Ru(EtCp)* + 9.5 H2(g), in eV", "methods_and_checks": ["Plane-wave PAW DFT. rev-vdW-DF2 made the structures and vibrations, from starts that learned potentials proposed, and r²SCAN+rVV10, optB88-vdW and RPBE are single points on those structures. optB88-vdW is close kin to rev-vdW-DF2, so their agreement shows little, and RPBE has no dispersion, so it binds large fragments too weakly. A star marks what is adsorbed. Each fragment is alone in its cell on a clean face, where a film that grows is crowded and rough. Energies are electronic, with no zero-point energy unless they say so. Against 9 binding energies of H, O and small molecules on Ru, Rh and Ir, derived from measurements, the mean absolute error was 0.33 eV (29% of the mean size) in rev-vdW-DF2, 0.49 (43%) in r²SCAN+rVV10, 0.33 (29%) in optB88-vdW and 0.29 (25%) in RPBE. In rev-vdW-DF2, all of them were too strong. RPBE's error is mostly that of NH₃ and two alkanes, which it binds too weakly or not at all. In rev-vdW-DF2, 7 differences between them of over 0.2 eV (0.61 on average) were 25% off, and 100% had the right sign. So rev-vdW-DF2 missed our pass mark (0.2 eV and 25%, with differences under 50% off and 85% right in sign). Trends between faces are barely tested. No measured case had a halogen, a precursor or a large ligand, or was on Mo or a compound. In all 26 whole reactions that were checked against tabulated enthalpies (of metal halides, carbonyls and RuO₄), all four methods put the way from the gaseous precursor to the film too far uphill, by a mean 1.6 to 1.9 eV a molecule (47% to 57% of the mean size). Their spread doesn't show this error, and how it's shared among the steps is unknown."], "members": [{"member": "CsCl-type RuSi(110)", "rev-vdW-DF2": 6.28, "r²SCAN+rVV10": 6.96, "optB88-vdW": 6.21, "RPBE": 8.05}, {"member": "Ru(0001)", "rev-vdW-DF2": 5.88, "r²SCAN+rVV10": 6.5, "optB88-vdW": 5.78, "RPBE": 7.75}, {"member": "Ru(10-11)", "rev-vdW-DF2": 5.2, "r²SCAN+rVV10": 5.8, "optB88-vdW": 5.12, "RPBE": 7.19}, {"member": "Ru(10-15)", "note": "It has a ring that lies on the slab, and holds its Ru by only one carbon, so it's well on the way to splitting.", "rev-vdW-DF2": 4.34, "r²SCAN+rVV10": 4.83, "optB88-vdW": 4.4, "RPBE": 6.8}, {"member": "RuAl(100)", "rev-vdW-DF2": 5.76, "r²SCAN+rVV10": 6.75, "optB88-vdW": 5.64, "RPBE": 7.26}, {"member": "RuAl(110)", "rev-vdW-DF2": 5.79, "r²SCAN+rVV10": 6.47, "optB88-vdW": 5.73, "RPBE": 7.66}], "agreement": {"margin": 0.05, "all methods but RPBE": {"on_each_member's_sign": {"agree": 6, "disagree": 0}, "on_each_pair's_order": {"agree": 12, "disagree": 2, "too_close_to_tell": 1}}, "all methods": {"on_each_member's_sign": {"agree": 6, "disagree": 0}, "on_each_pair's_order": {"agree": 12, "disagree": 2, "too_close_to_tell": 1}}, "r²SCAN+rVV10 against rev-vdW-DF2": {"on_each_member's_sign": {"agree": 6, "disagree": 0}, "on_each_pair's_order": {"agree": 12, "disagree": 1, "too_close_to_tell": 2}, "mean_difference": 0.677, "mean_absolute_difference_as_percent_of_the_mean_size": 12.2, "mean_absolute_difference_in_changes_between_members_as_percent_of_their_mean_size": 23.8}, "optB88-vdW against rev-vdW-DF2": {"on_each_member's_sign": {"agree": 6, "disagree": 0}, "on_each_pair's_order": {"agree": 13, "disagree": 0, "too_close_to_tell": 2}, "mean_difference": -0.0617, "mean_absolute_difference_as_percent_of_the_mean_size": 1.5, "mean_absolute_difference_in_changes_between_members_as_percent_of_their_mean_size": 8.8}, "RPBE against rev-vdW-DF2": {"on_each_member's_sign": {"agree": 6, "disagree": 0}, "on_each_pair's_order": {"agree": 14, "disagree": 0, "too_close_to_tell": 1}, "mean_difference": 1.91, "mean_absolute_difference_as_percent_of_the_mean_size": 34.5, "mean_absolute_difference_in_changes_between_members_as_percent_of_their_mean_size": 46.4}}}]}